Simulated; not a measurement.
{"formula": "La2I5Cl", "space_group": "Pm", "property": "orbital make-up of the electronic states", "method": {"name": "r²SCAN+rVV10, with Löwdin's projections of the states", "program": "our DFT code", "known_error": "In our tests on 61 crystals, our DFT code and VASP agreed within 0.05 eV on a centre and 1 point on a share nine times in ten, but another choice of orbitals often changes a share by 10 to 60% of itself, and typically moves a centre by 0.1 eV, or by 0.3 for an early metal's d and 0.7 for a metal's p."}, "notes": ["Our DFT code projects the states on free atoms' orbitals, made orthogonal by Löwdin's method, and our own script averages over energy, so counts and shares are approximate.", "A shell's centre is the mean energy of the middle 80% of its filled states, over all its element's atoms, and its marks are the means around their 10% and 90% points. Its count includes its share of the bonds, so a formally empty shell has one too.", "Energies are from the valence-band top, and states are counted down to −12 eV, or −17 for La 5d, I 5p and Cl 3p. A shell may have gaps between its marks, so its centre is a mean and needn't be a level. Weight in a distant band can pull a mark far out, and the centre too.", "The shares of the highest filled and the lowest empty state are means over any states that are degenerate with them. Those within 0.3 eV can differ, since a flatter band nearby can outweigh that state.", "The rest of the states lies in shells that aren't named, such as most elements' outer s, or in no orbital, as between the atoms. Most metals' empty p shells aren't projected on, so their neighbours' counts and shares take in part of that weight.", "The d shell of La is wide enough to take in part of the neighbours' states, so its weight in the filled states can be too high.", "The f shell of La is empty in the free atom, so its count is mixed in from other states, and its weight in the filled states depends much on the projection.", "r²SCAN puts the empty f levels of La too low, so their share of the lowest empty states can be too high.", "These states are calculated without spin–orbit coupling, which would split I 5p.", "The remaining notes are on the crystal's structure and ground state.", "The gap of a halide in r²SCAN+rVV10 is typically 25 to 35% too narrow, by our tests.", "With spin–orbit coupling a gap in r²SCAN+rVV10 is usually too narrow, so it needn't be nearer the real one than the gap without."], "structure": {"cell": {"a": 8.584, "b": 4.521, "c": 8.978, "beta": 120.13}, "sites": [["La", "1a", 0, 0, 0], ["La", "1b", 0.3476, 0.5, 0.6819], ["I", "1a", 0.0449, 0, 0.6402], ["I", "1a", 0.4236, 0, 0.4653], ["I", "1a", 0.5937, 0, 0.9667], ["I", "1b", 0.3003, 0.5, 0.0555], ["I", "1b", 0.9902, 0.5, 0.2676], ["Cl", "1b", 0.7948, 0.5, 0.79]], "relaxed_in": "r²SCAN+rVV10", "starting_structure": "a calculated one from the Open Quantum Materials Database"}, "values": {"filled_shells": {"La 5d": {"electrons_per_atom": 1.7, "centre_eV": null, "lower_mark_eV": null, "upper_mark_eV": -0.9}, "La 4f": {"electrons_per_atom": 0.2, "centre_eV": -1.41, "lower_mark_eV": -3.5, "upper_mark_eV": -0.4}, "I 5p": {"electrons_per_atom": 5.3, "centre_eV": -1.66, "lower_mark_eV": -3.2, "upper_mark_eV": -0.4}, "Cl 3p": {"electrons_per_atom": 5.4, "centre_eV": -2.99, "lower_mark_eV": -3.7, "upper_mark_eV": -1.4}}, "shares_within_0.3_eV_of_the_valence_band_top_percent": {"I 5p": 92, "La 5d": 3, "Cl 3p": 2, "La 4f": 1, "the rest": 1}, "shares_within_0.3_eV_of_the_conduction_band_bottom_percent": {"La 4f": 93, "La 5d": 5, "I 5p": 1, "the rest": 1}, "shares_of_the_highest_filled_state_percent": {"I 5p": 95, "Cl 3p": 4, "the rest": 1}, "shares_of_the_lowest_empty_state_percent": {"La 4f": 48, "La 5d": 38, "I 5p": 6, "Cl 3p": 1, "the rest": 8}}, "ground_state": {"method": "r²SCAN+rVV10", "program": "our DFT code", "energy_above_hull_meV_per_atom": 33, "magnetic_order": "none"}, "notes_on_the_results": {"notes": ["Part of La 5d lies far down, among the s bands, which pull its lower mark down to −10.7 eV, and can pull its centre too, which comes out at −2.97 eV, so neither is given as a value."]}, "run_times": {"this_property": ["Our DFT code, r²SCAN+rVV10 single point with density of states (8 atoms, 96 k-points, 672-point k-mesh for the density of states): 93 s on 16 vCPUs (Intel Xeon)."]}}